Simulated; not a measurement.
{"formula": "CsAg3S2", "space_group": "C2/m", "property": "band gap under pressure", "method": {"name": "r²SCAN, from cells of slightly less and more volume with the shape and atoms relaxed, at 0 K", "program": "dft", "known_error": "In our tests of r²SCAN on nine mostly stiff crystals without moments, the gap's dE/d ln V was on average 1.0 eV from the measured one and its dE/dP 7 meV per GPa, though a soft crystal's error per GPa can be many times that."}, "notes": ["The remaining notes are on the crystal's structure and ground state.", "A real form can lie above another if it is made at high pressure or temperature. DFT can also misrank two forms, as r²SCAN puts rutile above anatase, and hcp Co above bcc.", "r²SCAN puts Cu's and Ag's filled d levels too high, so such a compound's gap is typically 0.6 to 1.1 eV too narrow, and can close."], "caution": "Some of these results are doubtful; see the notes after them.", "structure": {"cell": {"a": 16.147, "b": 4.325, "c": 9.118, "beta": 112.88}, "sites": [["Cs", "4i", 0.1343, 0, 0.0414], ["Ag", "4i", 0.0601, 0, 0.4056], ["Ag", "4i", 0.3104, 0, 0.5824], ["Ag", "4i", 0.4053, 0, 0.3561], ["S", "4i", 0.1918, 0, 0.689], ["S", "4i", 0.4769, 0, 0.7631]], "relaxed_in": "r²SCAN", "starting_structure": "a measured one from the Crystallography Open Database"}, "values": {"gap_slope_with_pressure_meV_per_GPa": 18.3, "gap_slope_with_log_volume_eV": -0.65, "least_direct_gap_slope_with_log_volume_eV": -0.23, "hydrostatic_bulk_modulus_GPa": 35.4}, "ground_state": {"method": "r²SCAN", "program": "dft", "energy_above_hull_meV_per_atom": 21, "band_gap_eV": 0.75, "magnetic_order": "none"}, "notes_on_the_results": {"notes": ["With 2% less and more volume (steps of 0.02 in ln V), and the shape and atoms relaxed, the pressure changes by +0.75 and −0.67 GPa, which is a bulk modulus of 35.4 GPa. Each 1% of volume changes a by 0.25%, b by 0.30% and c by 0.47%, and the angles too.", "The r²SCAN gap changes by +12 meV when squeezed and by −13 meV when stretched, so dE/d ln V is −0.65 eV and dE/dP is 18.3 meV per GPa.", "The least direct gap changes by +5 meV when squeezed and by −5 meV when stretched, so its dE/d ln V is −0.23 eV and its dE/dP is 6.6 meV per GPa.", "A slope of under 1 eV in the volume is within the method's error, so even its sign is unsure.", "The remaining notes are on the crystal's structure and ground state.", "The crystal lies 21 meV per atom above another structure of this formula, one built by analogy with a form of CsAu₃S₂, in space group P-3m1."]}, "run_times": {"this_property": ["r²SCAN relaxation in a fixed cell, 7 runs (12 atoms, 144 k-points): from 11 s (1 step) to 25 s (4 steps) on 16 vCPUs (AMD EPYC), summing to 2.1 min.", "r²SCAN single point with band energies, 3 runs (12 atoms, 80 k-points, bands at 45 k-points): 10 to 12 s each on 16 vCPUs (AMD EPYC), summing to 33 s.", "Together these used 43 vCPU-minutes."]}}